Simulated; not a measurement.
{"formula": "ZrRhPdGa", "space_group": "I-4m2", "property": "optical response and colour of a metal", "method": {"name": "r²SCAN", "program": "dft", "known_error": "In our tests on 21 metals, its reflectance near 633 nm missed the measured one by 4 percentage points in the median, but by 19 to 28 in copper, TiN and AuAl₂, and in an earlier test by 38 in VN."}, "notes": ["The spectrum is that of independent particles, without local fields or spin–orbit coupling. The free electrons' damping isn't calculated, but taken as 0.1 eV. The transitions between bands are smeared by 0.1 eV, and their lifetimes, which would smooth peaks and dips, are left out.", "A reflectance is a flat surface's at normal incidence, and the colour is that of its mirror reflection in daylight. They and ε are means over polarisations. The film is free-standing and has that mean ε, and the sunlight is AM1.5G. The sphere is far smaller than the wavelength, and a value for a range is a mean over photon energy.", "The lowest plasmon is taken as the first energy at which ε₁ rises through zero with an ε₂ under 2, or under 5 if that zero is sharp. The strongest peak of energy loss can lie far higher. Over 8 eV ε₁ often grazes zero, so the plasmon can be many eV wide, and another zero could have counted. Its energy hasn't been tested against measurement."], "values": {"unscreened_plasma_energy_of_free_electrons_eV": 1.76, "least_unscreened_plasma_energy_over_polarisations_eV": 1.58, "polarisation_of_plasmon_and_onset": "along c", "lowest_plasmon_eV": 14.22, "interband_onset_eV": null, "reflectance_percent": {"450 nm": 52, "550 nm": 54, "633 nm": 52, "650 nm": 52}, "permittivity_at_633_nm": {"ε1": 12, "ε2": 24}, "interband_ε2": {"0.5 eV": 60, "0.75 eV": 32, "1 eV": 24, "1.25 eV": 25, "1.5 eV": 25, "2 eV": 24, "3 eV": 20, "5 eV": 13}, "colour_CIELAB": {"L*": 78, "a*": -2, "b*": 1, "C*": 2}, "sunlight_absorbed_by_an_opaque_piece_percent": 47, "daylight_through_a_10_nm_film_percent": 17, "width_of_hyperbolic_range_eV": 0.0, "absorption_of_a_small_sphere_in_water_um2_per_um3": {"400 to 700 nm": 10, "700 to 1350 nm": 3.8}, "mean_interband_ε2_from_800_to_2500_nm": 30}, "structure": {"cell": {"a": 4.103, "c": 7.54}, "sites": [["Zr", "2a", 0, 0, 0], ["Rh", "2c", 0, 0.5, 0.25], ["Pd", "2d", 0, 0.5, 0.75], ["Ga", "2b", 0, 0, 0.5]], "relaxed_in": "r²SCAN", "starting_structure": "a calculated one from the Alexandria database"}, "ground_state": {"method": "r²SCAN", "program": "dft", "energy_above_hull_meV_per_atom": 40, "magnetic_order": "none"}, "notes_on_the_results": {"notes": ["The free electrons' plasma energy is 1.76 eV (1.6 across c and 2.1 along c). The plasmon is given for light polarised along c, where the crystal conducts best. That polarisation's ε₁ first rises through zero at 0.13 eV, but with an ε₂ of 182 that is too damped to count as a plasmon. The lowest zero that is sharp, or has little loss, is the plasmon at 14.22 eV.", "For light polarised along c, the ε₂ of the transitions between bands is already over 1 at 0.3 eV, the lowest energy that is looked at, so no onset is given. A clear window, in which it stays under 1 just above the plasmon, is looked for only where the plasmon lies under 5 eV.", "At 633 nm, depending on the polarisation, it reflects 50% across c and 56% along c, a contrast of 5 points by the unrounded values.", "The absorption of a small sphere of it in water has no strong, clear peak between 0.5 and 5 eV, but rises to 38 μm² per μm³ by 5 eV. The sphere's plasmon needs ε₁ near −3.5 and a small ε₂.", "From 3.07 eV to 3.68 eV, ε₁ is negative for one polarisation and positive for another, and that is the widest of several such stretches. But to count as hyperbolic it has to be larger in size than ε₂ in both, and no such range is 0.05 eV wide. Within that stretch it comes nearest at 3.28 eV, where ε is 2.5 + 14i across c and −4.0 + 17i along c."]}, "run_times": {"this_property": ["r²SCAN single point with independent-particle optics (4 atoms, 972 k-points, 486-point k-mesh for the optics, 66 bands, k·p interpolation between the k-points): 47 s on 4 vCPUs (Intel Xeon)."]}}